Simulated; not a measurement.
{"formula": "C7H5ClO2Os", "space_group": "P2_1/c", "property": "Mössbauer parameters", "of": {"nucleus": "189Os"}, "method": {"name": "r²SCAN+rVV10", "program": "dft", "known_error": "These runs use's own PAW data, which differ from the ground state's."}, "notes": ["The parameters are for atoms at rest. Velocities are for the γ ray of 36.2 keV. The coupling is eQVzz, for the ground level's tabulated quadrupole moment Q of +860 mb (Stone, IAEA, INDC(NDS)-0833, 2021).", "The isomer shift is against a source of ¹⁸⁹Ir, from the density at the nucleus by a straight line that is fitted to the measured shifts of 5 sites. So few sites, none of them in an alloy, make the known error itself unsure, and three of them are complex ions, which we calculated in salts of our own choice. We haven't compared this nucleus's calculated couplings with measured ones.", "Spin–orbit coupling is left out, which can move the gradients at and beside Os. In our tests it moved some heavy elements' by next to nothing, and Bi's in Bi₂Se₃ by over half.", "Where the asymmetry is near 1, the signs and Vzz's axis say little.", "The remaining notes are on the crystal's structure and ground state.", "In a crystal of molecules, the gap in r²SCAN+rVV10 was typically 35 to 45% narrower than by G₀W₀ in our tests."], "values": {"sites": {"Os": {"isomer_shift_mm_per_s": 0.43, "quadrupole_coupling_mm_per_s": 17.37, "Vzz_1e21_V_per_m2": 24.4, "asymmetry": 0.94, "Vzz_axis": "at 74° to its shortest bond (to C)"}}}, "structure": {"cell": {"a": 6.429, "b": 10.332, "c": 11.885, "beta": 97.46}, "sites": [["Os", "4e", 0.0592, 0.2415, 0.4171], ["H", "4e", 0.1224, 0.6836, 0.3803], ["H", "4e", 0.1897, 0.5248, 0.5623], ["H", "4e", 0.21, 0.5715, 0.9533], ["H", "4e", 0.3143, 0.6698, 0.7464], ["H", "4e", 0.3155, 0.5807, 0.18], ["C", "4e", 0.1721, 0.713, 0.4668], ["C", "4e", 0.2064, 0.6288, 0.5629], ["C", "4e", 0.2188, 0.6569, 0.0062], ["C", "4e", 0.2281, 0.1271, 0.8707], ["C", "4e", 0.2714, 0.706, 0.6616], ["C", "4e", 0.2787, 0.6629, 0.125], ["C", "4e", 0.2667, 0.1918, 0.5336], ["O", "4e", 0.3263, 0.0402, 0.847], ["O", "4e", 0.382, 0.1615, 0.6116], ["Cl", "4e", 0.1711, 0.0884, 0.2838]], "relaxed_in": "r²SCAN+rVV10", "starting_structure": "a measured one from the Crystallography Open Database"}, "ground_state": {"method": "r²SCAN+rVV10", "program": "dft", "energy_above_hull_meV_per_atom": 252, "magnetic_order": "none"}, "notes_on_the_results": {"notes": ["By Löwdin's projections in the DFT code, Os's d orbitals hold 6.69 electrons, and dxy + dx²−y² − (dxz + dyz)/2 − dz² is +0.14, with z along the axis of Vzz. These counts move charge from anions to cations, so they compare only between sites with like neighbours, and to about 0.03 electron. A positive imbalance makes Vzz more positive, but uneven p orbitals, which aren't counted, often outweigh it."]}, "run_times": {"this_property": ["r²SCAN+rVV10 single point with electric field gradients (64 atoms, 54 k-points): 97 s on 4 vCPUs (Intel Xeon).", "r²SCAN+rVV10 single point (64 atoms, 54 k-points): 46 s on 16 vCPUs (Intel Xeon).", "Together these used 19 vCPU-minutes."]}}